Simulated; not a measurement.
{"formula": "TeO3", "space_group": "R-3c", "property": "phonon-limited carrier mobility", "of": {"carriers": "electrons"}, "method": {"name": "Iterated Boltzmann equation with all phonons and electron–phonon matrix elements in PBEsol at the structure given, dipoles and quadrupoles included, on bands that our own script fitted to HSE06's, without spin–orbit coupling", "program": "ABINIT 10.8.3, and our DFT code for HSE06's bands", "known_error": "It leaves out defects, dopants, polarons and two-phonon scattering, and in our tests ten mobilities of crystals without oxygen came out 0.7 to 3.2 times those measured, and those of KTaO₃'s and anatase's electrons, which lie in bands of d states, five and eight times."}, "notes": ["The conductivity mass is the harmonic mean over three axes.", "Values without an axis are means over directions.", "The acoustic phonons' share is that of the resistivity's mean over directions, on the coarser mesh of wavevectors.", "The remaining notes are on the crystal's structure and ground state.", "The gap in r²SCAN is typically 20 to 30% too narrow, by our tests."], "values": {"drift_mobility_300K_cm2_per_V_s": 92, "drift_mobility_by_axis_300K_cm2_per_V_s": {"a": 84, "c": 110}, "weighted_mobility_300K_cm2_per_V_s": 35, "diffusion_coefficient_300K_cm2_per_s": 2.4, "momentum_relaxation_time_300K_fs": 28, "acoustic_branches_share_of_resistance_to_nearest_5_percent": 0, "conductivity_mass_300K_in_electron_masses": 0.53, "conductivity_mass_by_axis_300K_in_electron_masses": {"a": 0.6, "c": 0.43}, "density_of_states_mass_of_all_valleys_300K_in_electron_masses": 0.52, "effective_density_of_states_300K_1e19_per_cm3": 0.95, "modelled_seebeck_coefficient_at_1e18_per_cm3_300K_microvolt_per_K": -360, "modelled_highest_power_factor_300K_microwatt_per_cm_K2": 3.8, "electronic_permittivity": 4.3, "static_permittivity": 12.9, "highest_phonon_energy_meV": 111}, "structure": {"cell": {"a": 4.945, "c": 13.079}, "sites": [["Te", "6b", 0, 0, 0], ["O", "18e", 0.3644, 0, 0.25]], "relaxed_in": "r²SCAN", "starting_structure": "a measured one from the Crystallography Open Database"}, "ground_state": {"method": "r²SCAN", "program": "our DFT code", "energy_above_hull_meV_per_atom": 0, "magnetic_order": "none"}, "notes_on_the_results": {"notes": ["The electrons lie in one valley at Γ.", "The permittivities are PBEsol's, with its gap widened by 1.57 eV, as much as HSE06 widens it between PBEsol's edges. 1/ε∞ − 1/ε₀, together with the polar phonons' energy, sets how strongly those of long wavelength scatter. At shorter wavelengths the scattering keeps more of PBEsol's own screening.", "The Seebeck coefficient and the power factor are from a model with these carriers alone, in which the conductivity is a power of the energy, fitted to the Boltzmann equation's solution. The power factor is the highest within the doping that the model covers, at about 10¹⁹ per cm³. The model leaves out scattering by dopants, screening by their carriers, and phonon drag. In our tests on 19 samples of seven crystals, within the doping that it covers, it gave 0.3 to 1.4 times the measured Seebeck coefficients, and typically 0.8 times. It gave 1.2 to 6 times four measured power factors. With a third as many wavevectors the power factor is 12% higher.", "With PBEsol's own bands (conductivity mass 0.55 mₑ) and electronic permittivity (5.1), the mobility would be about the same. With a third as many wavevectors for the carriers, the mobility is 6% higher. That is for the mean. The coarser mesh gives 91 in the basal plane and 110 along c."]}, "run_times": {"this_property": ["ABINIT, PBEsol search for band valleys with its ground state (8 atoms): 2.9 min on 32 vCPUs (AMD EPYC).", "ABINIT, PBEsol DFPT electron–phonon coupling with its ground state and iterative Boltzmann mobilities (8 atoms, 4×4×4 q-mesh, k-meshes up to 44×44×44 near the band edge): 91 min on 60 vCPUs (Intel Xeon)."]}}